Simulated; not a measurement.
{"formula": "CrMn3", "space_group": "P4/mmm", "property": "magnetic moments under pressure", "method": {"name": "r²SCAN, from cells of slightly less and more volume with the shape and atoms relaxed, at 0 K", "program": "dft", "known_error": "In our tests of r²SCAN on three strongly magnetic metals, the net moment's fall with pressure was within 12% of the measured one in two of them, but three times too small in YFe₂, and in 29 crystals whose d ln m/d ln V was 1 or more, another meta-GGA found no magnetic order in half, and typically differed by a factor of two in the rest."}, "notes": ["r²SCAN can give V, Cr or Mn moments that are too large, or that the real metal lacks, and may then make it far too soft. In one test, on ten metals in which a third or more of the atoms were of those elements and had at least 1 μB, three bulk moduli were 24 to 43% below the measured ones, and the rest within 18%.", "The remaining notes are on the crystal's structure and ground state.", "r²SCAN puts the magnetic metals Cr, Fe and Co too low in energy beside many of their compounds, so one that has been made can seem unstable, most of all where that element is among its competing phases.", "r²SCAN can give a metal moments that are too large, or that the real one lacks, and can choose the wrong order.", "r²SCAN's large moments on Mn made several metals' volumes over 5% too large in our tests."], "values": {"log_moment_slope_with_log_volume": 0.67, "hydrostatic_bulk_modulus_GPa": 82.4}, "structure": {"cell": {"a": 4.407, "c": 3.006}, "sites": [["Cr", "1a", 0, 0, 0], ["Mn", "1c", 0.5, 0.5, 0], ["Mn", "2e", 0, 0.5, 0.5]], "relaxed_in": "r²SCAN", "starting_structure": "a calculated one from the Alexandria database"}, "ground_state": {"method": "r²SCAN", "program": "dft", "energy_above_hull_meV_per_atom": 17, "magnetic_order": "ferrimagnetic"}, "notes_on_the_results": {"notes": ["With 2% less and more volume (steps of 0.02 in ln V), and the shape and atoms relaxed, in the same magnetic order, the pressure changes by +1.71 and −1.58 GPa, which is a bulk modulus of 82.4 GPa. Each 1% of volume changes a by 0.35% and c by 0.30%.", "The integral of the spin density's size, which is 3.83 μB per atom, changes by −1.38% when squeezed and by +1.32% when stretched, so d ln m/d ln V is 0.67. The net moment changes by +0.009 and −0.011 μB per formula unit."]}, "run_times": {"this_property": ["r²SCAN relaxation in a fixed cell, 7 runs (4 atoms, 3,564 k-points, spin-polarised, 1 step): 12 to 19 s each on 16 vCPUs (Intel Xeon), summing to 1.7 min."]}}